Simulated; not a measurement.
{"formula": "LiTl2IrCl6", "space_group": "P-3m1", "property": "effective masses", "method": {"name": "r²SCAN+rVV10 without spin–orbit coupling or phonons, as the bare bands' conductivity masses, averaged over each edge's carriers at 300 K", "program": "The DFT code and BoltzTraP2 26.3.1", "known_error": "We have no test on the edges of a gap that may lie between d levels, whose masses depend strongly on the functional."}, "notes": ["A carrier's mass is the harmonic mean over directions.", "The distance to the next band is the least at one k-point, among the states within 0.1 eV of the edge.", "Spin–orbit coupling on its heavy atoms can change the masses markedly.", "Spin–orbit coupling splits a degenerate valence top, and can make the holes' density-of-states mass lighter.", "The remaining notes are on the crystal's structure and ground state.", "In our tests on compounds of Rh, Ir, Pd, Pt or Au with oxygen or a halogen, the gap in r²SCAN+rVV10 was typically 30 to 50% narrower than HSE06's, which may itself be too wide.", "With spin–orbit coupling a gap in r²SCAN+rVV10 is usually too narrow, so it needn't be nearer the real one than the gap without."], "structure": {"cell": {"a": 6.827, "c": 5.9}, "sites": [["Li", "1a", 0, 0, 0], ["Tl", "2d", "1/3", "2/3", 0.2882], ["Ir", "1b", 0, 0, 0.5], ["Cl", "6i", 0.1627, 0.8373, 0.7301]], "relaxed_in": "r²SCAN+rVV10", "starting_structure": "a calculated one, made by putting other elements into a structure from the Materials Project or the Crystallography Open Database and relaxing it with the learned potential PET-OMat"}, "values": {"electron_mass_mₑ": 1.2, "electron_masses_by_direction_mₑ": {"in the ab plane": 0.9, "along c": 4.1}, "electron_density_of_states_mass_mₑ": 2.7, "effective_density_of_conduction_states_at_300_K_per_cm3": 1.1e+20, "conduction_bottom_at": "L", "distance_to_the_next_conduction_band_eV": 0.47, "hole_mass_mₑ": 2.4, "hole_masses_by_direction_mₑ": {"in the ab plane": 2.1, "along c": 3.4}, "hole_density_of_states_mass_mₑ": 6.4, "effective_density_of_valence_states_at_300_K_per_cm3": 4.1e+20, "valence_top_at": "K", "distance_to_the_next_valence_band_eV": 0.0}, "ground_state": {"method": "r²SCAN+rVV10", "program": "dft", "energy_above_hull_meV_per_atom": 0, "magnetic_order": "none"}, "notes_on_the_results": {"notes": ["Two bands meet at the valence top, to within 5 meV."]}, "run_times": {"this_property": ["r²SCAN+rVV10 single point with band energies (10 atoms, 48 k-points, bands at 37 k-points): 18 s on 4 vCPUs (Intel Xeon).", "r²SCAN+rVV10 single point with band energies, 4 runs (10 atoms, 48 k-points): from 7 s (bands at 320 k-points) to 17 s (bands at 256 k-points) on 16 vCPUs, summing to 44 s.", "BoltzTraP2, band interpolation and Boltzmann transport (10 atoms, 5 bands, 455 irreducible k-points): 4 s on 4 vCPUs (Intel Xeon).", "Together these used 13 vCPU-minutes."]}}